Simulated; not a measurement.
{"material": "Sb(0001) on Ta-ended TaN(10−12) (tungsten carbide structure)", "family": "metal films on conducting carbides and nitrides", "design": {"metal": "Sb(0001)", "substrate": "theta-TaN(10-12):Ta"}, "interface": "Sb(0001) on Ta-ended TaN(10−12) (tungsten carbide structure)", "metal_structure": "α-arsenic", "model": "A clean film on a clean face, at 0 K. It is strained to a common cell with at least six of its atoms to a layer, and never to a smaller one or a multiple of that, even where the two lattices match, so it usually meets the face at many different sites. The work of adhesion is the work to part them, or twice the metal's surface energy if that is less. The contact angle follows from it by the Young–Dupré equation.", "method": "r²SCAN+rVV10 with PAW at 450 eV, in the DFT code. The learned potential PET-MAD searched for the face's reconstruction and the film's placing, and DFT relaxed the lowest that it found, with the ceramic's lower half held and the film's outer layers rigid. There is no dipole correction. Each material's crystal and surface energy, and an insulator's band edges, were calculated once beforehand, and aren't among this design's timed runs.", "check_against_measurements": {"summary": "The work of adhesion was compared with published wetting, mostly read at second hand (Samsonov 1980, Xiao 1996, Nicholas 1998, Frage 2002, and others). Nearly all is of liquid drops, whose works were divided by 0.78, the median ratio of the liquids' measured tensions to the calculated surface energies. Only six pairs on these crystals were scored, too few for a verdict. Changes between Ag, Cu, Co and Ni on TiN were 0.89 J/m² off, against 1.68 for predicting none. The one change of substrate was 2.7 J/m² off, against a single doubtful angle for Co on ZrN, so the least change is supported only for a change of metal. On TiN and TiC, Ag, Cu, Co and Sn came out 0.5 to 1.2 J/m² too high. Pairs that reacted in the laboratory or were disputed were left out, though some are allowed here, such as Co on TiC. The angle was not scored, and the height is unchecked. Those six are all on the rock salt structure. Two that were found later, Cu on Mo₂C and Ag on Ti₂SnC, were missed by 0.1 and 0.2 J/m². The second was calculated to wet fully, so its value is just twice silver's surface energy. The other structures are unchecked, as are films of Sb, Bi and compounds.", "properties": {"work of adhesion": {"bar": "missed, with an error in a change of 1.30 J/m² where at most 0.45 was allowed, on 4 independent changes where 8 were needed", "least_change_taken_as_resolved": "1.5 J/m²"}}}, "warnings": ["This face's ending names its highest atoms, or an ionic crystal's highest cation, which needn't make up its whole outer plane."], "caution": "Some of these results are doubtful; see the notes after them.", "work_of_adhesion_J_per_m2": 0.6, "work_to_part_J_per_m2": 2.23, "work_to_part_before_sides_relax_J_per_m2": 3.08, "work_to_part_by_PET_MAD_J_per_m2": 2.16, "given_back_as_sides_relax_J_per_m2": {"film": 0.73, "ceramic": 0.12}, "contact_angle_degrees": 0, "metal_surface_energy_J_per_m2": 0.3, "ceramic_surface_energy_mean_of_both_faces_J_per_m2": 3.75, "first_layer_above_highest_ceramic_atom_angstrom": 1.89, "first_layer_to_nearest_ceramic_atom": {"Sb–N": {"least_angstrom": 3.45, "mean_angstrom": 3.61, "film_atoms": 6, "film_atoms_near_the_least": 6, "near_means_within_angstrom": 0.35}, "Sb–Ta": {"least_angstrom": 2.8, "mean_angstrom": 2.86, "film_atoms": 6, "film_atoms_near_the_least": 6, "near_means_within_angstrom": 0.35}}, "in_the_top_angstrom_of_a_cell_of_the_bare_face": "1 Ta and 1 N", "area_angstrom2": 102.6, "film_principal_strains": [0.0616, -0.0073], "angle_as_laid_between_film_shortest_in_plane_bond_and_face_shortest_repeat_degrees": 0.0, "k_mesh": [3, 2, 1], "crystals": ["TaN is indexed in P-6m2, with a = 2.930 Å, c = 2.880 Å, as DFT relaxed it. It started from the Crystallography Open Database's entry 1538016, which PET-MAD relaxed first.", "Sb is indexed in R-3m, with a = 4.328 Å, c = 11.344 Å, as DFT relaxed it. It started from the Crystallography Open Database's entry 9009655, which PET-MAD relaxed first."], "structure_relaxed_by_PET_MAD": {"cell_angstrom": [[-3.944, -7.855, 0.0], [9.114, -7.855, 0.0], [0.0, 0.0, 30.473]], "elements": ["N", "N", "N", "N", "N", "N", "Ta", "Ta", "Ta", "Ta", "Ta", "Ta", "N", "N", "N", "N", "N", "N", "Ta", "Ta", "Ta", "Ta", "Ta", "Ta", "N", "N", "N", "N", "N", "N", "Ta", "Ta", "Ta", "Ta", "Ta", "Ta", "N", "N", "N", "N", "N", "N", "Ta", "Ta", "Ta", "Ta", "Ta", "Ta", "N", "N", "N", "N", "N", "N", "Ta", "Ta", "Ta", "Ta", "Ta", "Ta", "N", "N", "N", "N", "N", "N", "Ta", "Ta", "Ta", "Ta", "Ta", "Ta", "N", "N", "N", "N", "N", "N", "Ta", "Ta", "Ta", "Ta", "Ta", "Ta", "Sb", "Sb", "Sb", "Sb", "Sb", "Sb", "Sb", "Sb", "Sb", "Sb", "Sb", "Sb", "Sb", "Sb", "Sb", "Sb", "Sb", "Sb", "Sb", "Sb", "Sb", "Sb", "Sb", "Sb", "Sb", "Sb", "Sb", "Sb", "Sb", "Sb", "Sb", "Sb", "Sb", "Sb", "Sb", "Sb"], "positions_angstrom": [[5.337, -14.154, 5.5], [6.652, -11.536, 5.5], [1.437, -8.918, 5.5], [7.967, -8.918, 5.5], [2.752, -6.3, 5.5], [4.067, -3.681, 5.5], [-0.081, -9.795, 6.269], [1.234, -7.176, 6.269], [5.134, -12.413, 6.269], [2.548, -4.558, 6.269], [6.448, -9.795, 6.269], [7.763, -7.176, 6.269], [-0.637, -6.237, 6.782], [0.678, -3.619, 6.782], [4.577, -8.855, 6.782], [-1.952, -8.855, 6.782], [5.892, -6.237, 6.782], [3.263, -11.474, 6.782], [-2.556, -6.913, 7.394], [-1.241, -4.294, 7.394], [2.659, -9.531, 7.394], [0.074, -1.676, 7.394], [3.973, -6.913, 7.394], [1.344, -12.149, 7.394], [0.657, -8.526, 8.01], [1.972, -5.908, 8.01], [5.872, -11.144, 8.01], [3.287, -3.289, 8.01], [7.186, -8.526, 8.01], [4.557, -13.762, 8.01], [-1.282, -9.192, 8.775], [0.033, -6.573, 8.775], [3.932, -11.81, 8.775], [1.347, -3.955, 8.775], [5.247, -9.192, 8.775], [6.562, -6.573, 8.775], [-1.906, -5.6, 9.154], [-0.591, -2.982, 9.154], [3.309, -8.218, 9.154], [-3.22, -8.218, 9.154], [4.624, -5.6, 9.154], [1.994, -10.837, 9.154], [1.362, -8.878, 10.014], [2.678, -6.261, 10.017], [6.579, -11.499, 10.007], [3.993, -3.644, 10.012], [7.895, -8.882, 10.02], [5.264, -14.119, 10.009], [-0.578, -7.907, 10.475], [0.732, -5.289, 10.464], [4.628, -10.516, 10.44], [2.054, -2.673, 10.464], [5.96, -7.911, 10.479], [3.314, -13.144, 10.444], [-2.541, -8.563, 11.266], [-1.228, -5.941, 11.274], [2.674, -11.176, 11.24], [0.09, -3.333, 11.263], [3.996, -8.558, 11.255], [5.31, -5.951, 11.256], [2.042, -7.58, 11.713], [3.363, -4.967, 11.72], [7.26, -10.198, 11.716], [0.728, -10.203, 11.697], [8.568, -7.591, 11.729], [5.928, -12.815, 11.66], [0.074, -8.24, 12.566], [1.389, -5.619, 12.579], [5.276, -10.852, 12.535], [2.714, -3.002, 12.555], [6.61, -8.24, 12.582], [3.968, -13.466, 12.54], [-1.855, -7.254, 12.844], [-0.561, -4.656, 12.858], [3.354, -9.883, 12.794], [0.788, -2.047, 12.816], [4.692, -7.278, 12.866], [2.06, -12.49, 12.796], [-3.695, -7.981, 13.764], [-2.474, -5.317, 13.728], [1.526, -10.586, 13.728], [-1.079, -2.757, 13.742], [2.833, -7.994, 13.734], [4.194, -5.354, 13.742], [-0.82, -9.533, 15.179], [3.588, -14.283, 15.281], [4.916, -17.359, 16.292], [-1.995, -13.68, 15.37], [1.722, -18.198, 15.286], [7.228, -13.64, 16.386], [0.703, -11.841, 16.237], [2.52, -16.198, 17.376], [5.536, -20.083, 17.454], [-1.964, -16.927, 16.224], [4.852, -12.391, 17.363], [7.105, -16.115, 17.8], [0.281, -6.911, 19.681], [2.662, -10.838, 19.681], [5.042, -14.766, 19.681], [-1.691, -10.838, 19.681], [0.689, -14.766, 19.681], [3.07, -18.693, 19.681], [0.417, -9.529, 21.192], [2.798, -13.457, 21.192], [5.178, -17.384, 21.192], [-1.555, -13.457, 21.192], [0.826, -17.384, 21.192], [7.15, -13.457, 21.192], [0.553, -12.148, 23.463], [2.934, -16.075, 23.463], [5.315, -20.002, 23.463], [-1.419, -16.075, 23.463], [4.906, -12.148, 23.463], [7.287, -16.075, 23.463], [0.281, -6.911, 24.973], [2.662, -10.838, 24.973], [5.042, -14.766, 24.973], [-1.691, -10.838, 24.973], [0.689, -14.766, 24.973], [3.07, -18.693, 24.973]]}, "structure_relaxed_by_DFT": {"cell_angstrom": [[-3.944, -7.855, 0.0], [9.114, -7.855, 0.0], [0.0, 0.0, 30.473]], "elements": ["N", "N", "N", "N", "N", "N", "Ta", "Ta", "Ta", "Ta", "Ta", "Ta", "N", "N", "N", "N", "N", "N", "Ta", "Ta", "Ta", "Ta", "Ta", "Ta", "N", "N", "N", "N", "N", "N", "Ta", "Ta", "Ta", "Ta", "Ta", "Ta", "N", "N", "N", "N", "N", "N", "Ta", "Ta", "Ta", "Ta", "Ta", "Ta", "N", "N", "N", "N", "N", "N", "Ta", "Ta", "Ta", "Ta", "Ta", "Ta", "N", "N", "N", "N", "N", "N", "Ta", "Ta", "Ta", "Ta", "Ta", "Ta", "N", "N", "N", "N", "N", "N", "Ta", "Ta", "Ta", "Ta", "Ta", "Ta", "Sb", "Sb", "Sb", "Sb", "Sb", "Sb", "Sb", "Sb", "Sb", "Sb", "Sb", "Sb", "Sb", "Sb", "Sb", "Sb", "Sb", "Sb", "Sb", "Sb", "Sb", "Sb", "Sb", "Sb", "Sb", "Sb", "Sb", "Sb", "Sb", "Sb", "Sb", "Sb", "Sb", "Sb", "Sb", "Sb"], "positions_angstrom": [[5.337, -14.154, 5.5], [6.652, -11.536, 5.5], [1.437, -8.918, 5.5], [7.967, -8.918, 5.5], [2.752, -6.3, 5.5], [4.067, -3.681, 5.5], [-0.081, -9.795, 6.269], [1.234, -7.176, 6.269], [5.134, -12.413, 6.269], [2.548, -4.558, 6.269], [6.448, -9.795, 6.269], [7.763, -7.176, 6.269], [-0.637, -6.237, 6.782], [0.678, -3.619, 6.782], [4.577, -8.855, 6.782], [-1.952, -8.855, 6.782], [5.892, -6.237, 6.782], [3.263, -11.474, 6.782], [-2.556, -6.913, 7.394], [-1.241, -4.294, 7.394], [2.659, -9.531, 7.394], [0.074, -1.676, 7.394], [3.973, -6.913, 7.394], [1.344, -12.149, 7.394], [0.657, -8.526, 8.01], [1.972, -5.908, 8.01], [5.872, -11.144, 8.01], [3.287, -3.289, 8.01], [7.186, -8.526, 8.01], [4.557, -13.762, 8.01], [-1.282, -9.192, 8.775], [0.033, -6.573, 8.775], [3.932, -11.81, 8.775], [1.347, -3.955, 8.775], [5.247, -9.192, 8.775], [6.562, -6.573, 8.775], [-1.906, -5.6, 9.154], [-0.591, -2.982, 9.154], [3.309, -8.218, 9.154], [-3.22, -8.218, 9.154], [4.624, -5.6, 9.154], [1.994, -10.837, 9.154], [1.363, -8.88, 10.005], [2.68, -6.263, 10.004], [6.581, -11.501, 9.998], [3.994, -3.646, 10.004], [7.897, -8.884, 10.008], [5.264, -14.12, 10.002], [-0.577, -7.906, 10.467], [0.731, -5.289, 10.458], [4.631, -10.524, 10.439], [2.06, -2.674, 10.467], [5.962, -7.911, 10.462], [3.318, -13.141, 10.444], [-2.534, -8.568, 11.251], [-1.228, -5.944, 11.26], [2.674, -11.177, 11.222], [0.099, -3.33, 11.25], [3.999, -8.562, 11.235], [5.313, -5.948, 11.238], [2.052, -7.579, 11.696], [3.363, -4.978, 11.706], [7.265, -10.203, 11.715], [0.727, -10.2, 11.707], [8.571, -7.592, 11.723], [5.935, -12.821, 11.67], [0.07, -8.241, 12.56], [1.399, -5.625, 12.552], [5.279, -10.85, 12.529], [2.712, -2.998, 12.559], [6.603, -8.234, 12.576], [3.962, -13.474, 12.543], [-1.868, -7.247, 12.844], [-0.553, -4.656, 12.856], [3.356, -9.888, 12.791], [0.791, -2.049, 12.833], [4.685, -7.276, 12.86], [2.05, -12.487, 12.796], [-3.709, -7.978, 13.726], [-2.482, -5.308, 13.711], [1.567, -10.614, 13.718], [-1.092, -2.749, 13.704], [2.808, -7.975, 13.69], [4.142, -5.344, 13.702], [-0.641, -9.402, 15.236], [3.705, -14.183, 15.306], [4.925, -17.283, 16.313], [-1.965, -13.735, 15.403], [1.711, -18.366, 15.289], [7.241, -13.592, 16.412], [0.608, -11.83, 16.237], [2.424, -16.167, 17.166], [5.373, -19.89, 17.584], [-1.745, -16.99, 16.238], [4.887, -12.432, 17.463], [7.165, -16.068, 17.808], [0.359, -6.903, 19.633], [2.74, -10.83, 19.633], [5.12, -14.758, 19.633], [-1.613, -10.83, 19.633], [0.767, -14.758, 19.633], [3.148, -18.685, 19.633], [0.495, -9.521, 21.144], [2.876, -13.449, 21.144], [5.256, -17.376, 21.144], [-1.477, -13.449, 21.144], [0.904, -17.376, 21.144], [7.228, -13.449, 21.144], [0.631, -12.14, 23.415], [3.012, -16.067, 23.415], [5.393, -19.994, 23.415], [-1.341, -16.067, 23.415], [4.984, -12.14, 23.415], [7.365, -16.067, 23.415], [0.359, -6.903, 24.925], [2.74, -10.83, 24.925], [5.12, -14.758, 24.925], [-1.613, -10.83, 24.925], [0.767, -14.758, 24.925], [3.148, -18.685, 24.925]]}, "work_of_adhesion_is_capped": "The calculated work to part is larger than the metal's own work of cohesion, so the work of adhesion is the latter. The work to part is the interface's, and a margin of under about 0.1 J/m² doesn't settle which would break first.", "notes_on_the_results": {"known_limit": "The work to part is the strained film's, while the metal's surface energy is the unstrained one. The contact angle, the cap on the work of adhesion and any interface energy therefore mix the two, and may be biased where the strain changes the film's area by over 5%, as it does in this cell. The size of that bias wasn't calculated. ", "warnings": ["The first layer's atoms have moved sideways against one another by 0.9 Å in rms, so that layer has turned or rearranged under the rest of the film, and the results are for that structure. In PET-MAD this placing takes 2.16 J/m² to part, against a median of 2.24 for all 16."]}, "run_times": ["search of a film's placings with PET-MAD (120 atoms): 227 s on 16 vCPUs (AMD EPYC).", "r²SCAN+rVV10 relaxation of a slab, 5 runs (36 to 120 atoms): 41 to 649 s each on 16 vCPUs (AMD EPYC, Intel Xeon)."]}